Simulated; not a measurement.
{"formula": "Te", "space_group": "P3_121", "property": "core-level shift in X-ray photoemission", "of": {"line": "Te 3d", "reference": "NiTe₂, in space group 164"}, "method": {"name": "r²SCAN without spin–orbit coupling, with a core electron taken out of one atom in a supercell of 54 atoms, and the valence electrons relaxed (ΔSCF). Our own script subtracts the reference crystal's result", "program": "VASP 6.6.1, with our DFT code and pydefect 0.10.1 for a charged supercell's images", "known_error": "In our tests on 31 lines of mostly covalent crystals with a gap and no oxygen or halogen, it missed the measured shifts by 0.3 eV on average, usually too high, and by about 0.9 in diamond, AlN and ZnS, while in ionic oxides most shifts were about 1 eV too high."}, "notes": ["The hole leaves the supercell charged. The screening part includes a correction of +0.05 eV for its periodic images, with the electrons' permittivity of 27.2 to 44.0 that our DFT code gives in r²SCAN.", "Counted from the valence band's top, as the known error's measurements of such crystals are too, a shift tells as much of that top as of the atom's charge. Counted from the Fermi level, as most spectra are, the line would lie higher by up to that top's real distance from the conduction band. The top is r²SCAN's, whose error differs between kinds of state, so a small shift between two crystals with unlike tops may be the functional's.", "If the valence band's top is mainly of the p states of Te, spin–orbit coupling would raise it, and the shift with it, by tenths of an eV.", "A positive shift is a higher binding energy than the reference's. The initial-state part is from the level's depth in the ground state, and the screening part is positive where the hole is screened less well than in the reference. Satellites, vibrations and surfaces are left out.", "The level's depth is from the crystal's own cell, and the screening part from two runs of the supercell with the same settings, with the hole and without. There the hole's atom is a species of its own, and the others may have softer PAW files.", "The reference was calculated at its measured structure.", "The remaining notes are on the crystal's structure and ground state.", "The ground state's two gaps alone don't show whether spin–orbit coupling has inverted the bands.", "With spin–orbit coupling a gap in r²SCAN+rVV10 is usually too narrow, unless the bands are inverted, so it needn't be nearer the real one than the gap without."], "caution": "The crystal's structure or ground state is in some doubt; see the notes after the results.", "structure": {"cell": {"a": 4.466, "c": 5.949}, "sites": [["Te", "3a", 0.2649, 0, "1/3"]], "relaxed_in": "r²SCAN+rVV10", "starting_structure": "a measured one from the Crystallography Open Database"}, "values": {"binding_energy_from_the_valence_band_top_eV": 572.94, "binding_energy_shift_eV": 0.32, "initial_state_part_eV": 0.03, "screening_part_eV": 0.29, "counted_from": "the valence band's top", "reference_counted_from": "the Fermi level"}, "ground_state": {"method": "r²SCAN+rVV10", "program": "our DFT code", "energy_above_hull_meV_per_atom": 0, "magnetic_order": "none"}, "notes_on_the_results": {"notes": ["The remaining notes are on the crystal's structure and ground state.", "Learned potentials relaxed some other structures of this formula and put them higher, and DFT didn't calculate them, so one may still be lower.", "In r²SCAN+rVV10, a gap as narrow as this crystal's is often half the real one, or less."]}, "run_times": {"this_property": ["Our DFT code, r²SCAN DFPT permittivity and Born charges with their ground state (3 atoms, 384 k-points, 2,028-point k-mesh for the density and further k-points of its own for the field's response): 3.2 min on 4 vCPUs (AMD EPYC).", "pydefect, image-charge correction: 1 s on 4 vCPUs (AMD EPYC).", "Its runs, timed or not, include those on its reference."]}}